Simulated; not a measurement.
{"formula": "BaCaAu2Ge2", "space_group": "P-3m1", "property": "electric field gradients and quadrupole couplings", "method": {"name": "r²SCAN", "program": "dft", "known_error": "These runs use's own PAW data, which differ from the ground state's."}, "notes": ["The gradients are for atoms at rest. Vzz is the tensor's principal value of largest size. A coupling is the size of eQVzz/h, for the isotope's tabulated quadrupole moment Q (Stone, IAEA, INDC(NDS)-0833, 2021).", "Spin–orbit coupling is left out, which can move the gradients at and beside Au. In our tests it moved some heavy elements' by next to nothing, and Bi's in Bi₂Se₃ by over half."], "caution": "Some of these results are doubtful; see the notes after them.", "structure": {"cell": {"a": 4.596, "c": 7.939}, "sites": [["Ba", "1a", 0, 0, 0], ["Ca", "1b", 0, 0, 0.5], ["Au", "2d", "1/3", "2/3", 0.3071], ["Ge", "2d", "1/3", "2/3", 0.7041]], "relaxed_in": "r²SCAN", "starting_structure": "a calculated one from the Alexandria database"}, "values": {"sites": {"Ba": {"Vzz_1e21_V_per_m2": -3.76, "asymmetry": 0.0, "isotope": "137Ba", "quadrupole_coupling_size_MHz": 21.5, "highest_NQR_line_MHz": 10.7}, "Ca": {"Vzz_1e21_V_per_m2": 1.64, "asymmetry": 0.0, "isotope": "43Ca", "quadrupole_coupling_size_MHz": 1.62, "highest_NQR_line_MHz": 0.347}, "Au": {"Vzz_1e21_V_per_m2": 27.8, "asymmetry": 0.0, "Vzz_axis": "along c", "isotope": "197Au", "quadrupole_coupling_size_MHz": 368, "highest_NQR_line_MHz": 184}, "Ge": {"Vzz_1e21_V_per_m2": 8.89, "asymmetry": 0.0, "isotope": "73Ge", "quadrupole_coupling_size_MHz": 42.1, "highest_NQR_line_MHz": 7.02}}}, "ground_state": {"method": "r²SCAN", "program": "dft", "energy_above_hull_meV_per_atom": 49, "magnetic_order": "none"}, "notes_on_the_results": {"notes": ["By Löwdin's projections in the DFT code, Au's d orbitals hold 9.59 electrons, and dxy + dx²−y² − (dxz + dyz)/2 − dz² is −0.04, with z along the axis of Vzz. These counts move charge from anions to cations, so they compare only between sites with like neighbours, and to about 0.03 electron. A positive imbalance makes Vzz more positive, but uneven p orbitals, which aren't counted, often outweigh it.", "The gradient at Au is less sure than the known error says. Those of linear gold(I) were 11 to 38% too small, and those of square-planar gold(III) up to 1.9 mm/s off, most of all where the measured one is near zero.", "At Ba, Ca and Ge, a coarser mesh of k-points may change the gradient by up to a quarter, or by 0.04 × 10²¹ V/m² where it is small.", "The remaining notes are on the crystal's structure and ground state.", "Started from a learned potential's guess instead, DFT relaxes the crystal into another form, with space group P-3m1 and 24.86 Å³ per atom, which is 7 meV per atom lower, and which the energy above the hull doesn't count."]}, "run_times": {"this_property": ["r²SCAN single point with electric field gradients (6 atoms, 3,564 k-points): 81 s on 4 vCPUs (Intel Xeon).", "r²SCAN single point with electric field gradients on a coarser k-mesh as a check (6 atoms, 1,536 k-points): 32 s on 4 vCPUs (Intel Xeon).", "r²SCAN single point (6 atoms, 847 k-points): 15 s on 4 vCPUs (AMD EPYC).", "Together these used 8.5 vCPU-minutes."]}}